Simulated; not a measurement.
{"formula": "CaWN3", "space_group": "C2/m", "property": "relaxed structure and formation energy", "method": {"name": "r²SCAN", "program": "our DFT code", "known_error": "On compounds other than oxides and halides in our tests, it missed measured formation enthalpies by 0.06 eV per atom and volumes by 1.6% on average. Its competing phases and elements may have used any of our builds. Put on one zero, their energies agreed within 0.13 meV per atom in nine of ten, but about one magnetic run in fifty ended in another state."}, "notes": ["A learned potential took the relaxation's first steps, and DFT finished it. No distortion of lower symmetry was looked for, except any that an order of spins or orbitals brings, so the crystal may be unstable against one.", "The values with spin–orbit coupling rest on a further run, with no atom moved. All the others leave it out. In our tests on six compounds, our DFT code and VASP differed by 0.01 eV per atom on average in the coupling's effect on the formation energy.", "The hull is built from a list of measured and predicted phases of these elements, in the same method. Most of those were relaxed by a learned potential and then loosely by DFT, which in a few left the potential's cell as it was.", "In our tests the cohesive energies of 22 transition metals missed by 0.4 eV per atom on average, and a compound carries its elements' errors in proportion.", "A label such as N1 counts that element's sites, in the structure's order.", "The formation energy is relative to fcc Ca, bcc W and N₂ molecules.", "The gap in r²SCAN is typically 20 to 30% too narrow, by our tests."], "values": {"formation_energy_eV_per_atom": -0.831, "energy_above_hull_meV_per_atom": 72, "cohesive_energy_eV_per_atom": 5.71, "band_gap_eV": 1.7, "gap_is_direct": false, "least_direct_gap_eV": 1.78, "density_g_per_cm3": 6.34, "volume_Å3_per_atom": 13.93, "magnetic_order": "none", "formation_energy_with_spin_orbit_eV_per_atom": -0.82, "band_gap_with_spin_orbit_eV": 1.7, "least_direct_gap_with_spin_orbit_eV": 1.78, "dimensions_of_bonding": 3, "is_polar": false, "nearest_neighbours_Å": {"N–N": 1.43, "W–N": 1.77, "Ca–N": 2.44}, "neighbours": {"Ca": "6 N at 2.44 to 2.60 Å [distorted CaN₆ trigonal prism]", "W": "5 N at 1.77 to 2.10 Å and 2 W at 3.24 Å [WN₅ square pyramid; 1 more N at 2.60 Å]", "N1": "3 W (2 at 2.00 and 1 at 2.10 Å) and 1 Ca at 2.49 Å", "N2": "1 W at 1.77 Å and 3 Ca (2 at 2.44 and 1 at 2.60 Å)", "N3": "1 N at 1.43 Å, 1 W at 1.94 Å (N–N–W 100°) and 2 Ca at 2.53 Å"}, "shortest_distances_of_other_pairs_Å": {"Ca–W": 3.29, "Ca–Ca": 3.71}, "lowest_mixture_of_other_formulas": [{"formula": "Ca3W2N6", "space_group": "I4/mmm", "share_of_atoms": 0.733, "formation_energy_eV_per_atom": -1.102, "structure_is_by_analogy": true}, {"formula": "W2N3", "space_group": "Cm", "share_of_atoms": 0.167, "formation_energy_eV_per_atom": -0.562, "structure_is_from": "the Materials Project"}, {"formula": "N2", "space_group": "Pa-3", "share_of_atoms": 0.1, "formation_energy_eV_per_atom": -0.016, "structure_is_from": "the Materials Project"}], "energy_above_that_mixture_meV_per_atom": 72}, "structure": {"cell": {"a": 12.106, "b": 3.712, "c": 6.383, "beta": 103.8}, "sites": [["Ca", "4i", 0.1237, 0, 0.3334], ["W", "4i", 0.3516, 0, 0.1374], ["N", "4i", 0.178, 0, 0.981], ["N", "4i", 0.3449, 0, 0.4119], ["N", "4i", 0.4914, 0, 0.8851]], "relaxed_in": "r²SCAN", "before_relaxation": {"source": "a calculated one from the Open Quantum Materials Database", "space_group": "C2/m", "cell": {"a": 12.2, "b": 3.705, "c": 6.385, "beta": 104.07}, "sites": [["Ca", "4i", 0.1239, 0, 0.3328], ["W", "4i", 0.3512, 0, 0.1403], ["N", "4i", 0.178, 0, 0.9835], ["N", "4i", 0.3446, 0, 0.4175], ["N", "4i", 0.4925, 0, 0.8863]]}}, "notes_on_the_results": {"notes": ["Through its 6 N, Ca shares edges with 4 Ca and 1 W, and corners with 6 W. Through its 5 N, W shares edges with 1 Ca and 2 W, and corners with 6 Ca and 2 W (W–N–W 136°).", "Another structure of this formula, one built by analogy with a form of SrWN₃, in space group P1, lies 16 meV per atom above the crystal.", "No moments survive from a start with parallel spins.", "The band gap is indirect, from a point near k = (0.47, 0.35, −0.48) to the zone-boundary point k = (0.5, 0.5, 0). The least direct gap lies at the zone-boundary point k = (0.5, 0.5, 0). Here k is in the reciprocal axes of the conventional cell."]}, "run_times": {"relaxation_and_ground_state": ["The learned potential PET-MAD, first guess at the structure, which DFT may not use (10 atoms): 12 s on 4 vCPUs (AMD EPYC).", "Our DFT code, r²SCAN single point, 3 runs (10 atoms): from 5 s (60 k-points) to 17 s (270 k-points) on 4 vCPUs (AMD EPYC), summing to 31 s.", "Our DFT code, r²SCAN relaxation (10 atoms, 72 k-points, 8 steps): 13 s on 4 vCPUs (AMD EPYC).", "Our DFT code, r²SCAN single point with band energies, 2 runs (10 atoms, 72 k-points): 10 s (bands at 60 k-points) and 13 s (bands at 143 k-points) on 4 vCPUs (AMD EPYC).", "Our DFT code, r²SCAN+SOC single point with band energies (10 atoms, 60 k-points, bands at 12 k-points): 6 s on 16 vCPUs (AMD EPYC).", "Together these used 6.9 vCPU-minutes."]}}